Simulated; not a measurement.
{"formula": "Y3Ir2In3", "space_group": "P-62m", "property": "Bader charges", "method": {"name": "r²SCAN, with Bader's analysis of the density", "program": "our DFT code", "known_error": "In our tests on over 100 crystals, our DFT code's and VASP's mean charges of an element differed by 0.01 e in the median, and by about 0.3 e at most, in perchlorates, where our DFT code's match a calculation with all the electrons."}, "notes": ["A Bader charge is not an oxidation state: in a salt it's usually smaller, and in an alloy it also counts how the atoms share the space.", "Our own script averages the atoms' charges, and gives any maximum of the density on a bond between two like atoms of a non-metal or metalloid to those atoms.", "Electrons between the atoms, as in an electride, count as an atom's unless the density has a maximum there.", "The values leave out spin–orbit coupling."], "structure": {"cell": {"a": 7.551, "c": 3.707}, "sites": [["Y", "3f", 0.4207, 0, 0], ["Ir", "2d", "1/3", "2/3", 0.5], ["In", "3g", 0.7636, 0, 0.5]], "relaxed_in": "r²SCAN", "starting_structure": "a calculated one from the Alexandria database"}, "values": {"mean_charges_e": {"Y": 1.66, "Ir": -1.88, "In": -0.4}, "mean_basin_volumes_Å3": {"Y": 15.3, "Ir": 27.9, "In": 27.1}}, "ground_state": {"method": "r²SCAN", "program": "our DFT code", "energy_above_hull_meV_per_atom": 48, "magnetic_order": "none"}, "run_times": {"this_property": ["Our DFT code, r²SCAN single point with Bader charges (8 atoms, 637 k-points): 26 s on 4 vCPUs (AMD EPYC)."]}}